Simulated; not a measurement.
{"formula": "Hf2TiPd2Cu2As4", "space_group": "Pm", "property": "band gap", "method": {"name": "HSE06, without phonons or spin–orbit coupling", "program": "dft", "known_error": "In our tests HSE06 closed several narrow gaps, of up to 0.3 eV, and an optical one of 0.75 eV. A zero can also be false where the real crystal has a lower symmetry."}, "notes": ["The run keeps the crystal's symmetry, so it could miss a gap that needs orbitals or charges to order."], "caution": "The crystal's structure or ground state is in some doubt; see the notes after the results.", "values": {"band_gap_eV": 0.0, "sizes_of_the_largest_moments_within_atomic_spheres_μB": {"Ti": 0.68}}, "structure": {"cell": {"a": 6.418, "b": 3.839, "c": 7.577, "beta": 90.95}, "sites": [["Hf", "1a", 0, 0, 0], ["Hf", "1b", 0.0862, 0.5, 0.3581], ["Ti", "1a", 0.5, 0, 0.8687], ["Pd", "1a", 0.3919, 0, 0.2554], ["Pd", "1b", 0.6951, 0.5, 0.1187], ["Cu", "1a", 0.9066, 0, 0.6199], ["Cu", "1b", 0.1552, 0.5, 0.7301], ["As", "1a", 0.3016, 0, 0.5748], ["As", "1a", 0.7882, 0, 0.3209], ["As", "1b", 0.2978, 0.5, 0.0345], ["As", "1b", 0.7739, 0.5, 0.7881]], "relaxed_in": "r²SCAN", "starting_structure": "a calculated one from the Open Quantum Materials Database"}, "ground_state": {"method": "r²SCAN", "program": "dft", "energy_above_hull_meV_per_atom": 68, "band_gap_eV": 0.0, "band_gap_with_spin_orbit_eV": 0.0, "magnetic_order": "antiferromagnetic"}, "notes_on_the_results": {"notes": ["The remaining notes are on the crystal's structure and ground state.", "DFT often gives a metal weak moments that the real one lacks, so this one's may not be real."]}, "run_times": {"this_property": ["HSE06 single point with band energies (22 atoms, 54 k-points, bands at 12 k-points, spin-polarised): 7.3 min on 32 vCPUs (Intel Xeon).", "HSE06 single point (22 atoms, 54 k-points, spin-polarised): 3.8 min on 32 vCPUs (Intel Xeon).", "Together these used 5.9 vCPU-hours."]}}